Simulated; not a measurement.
{"formula": "ZnSi0.375Ge0.625N2", "space_group": "Pna2_1", "property": "random alloy", "of": {"alloy": "ZnSi1-xGexN2", "x": 0.625}, "method": {"name": "r²SCAN on a special quasirandom cell of 128 atoms, at 0 K and without the entropy of mixing; the gap is HSE06's without spin–orbit coupling, self-consistent on one k-point, plus what a dense mesh adds in the end members, and with degenerate band edges averaged", "program": "The DFT code, and icet 4.0 for the arrangement", "known_error": "In our tests on 150 semiconductors to which it gave 1 to 4 eV, HSE06 missed the measured gap by 0.3 eV on average, and was up to about 1 eV too narrow in ionic ones; in 15 alloys, mostly of tetrahedral semiconductors, its bowing was 0.2 eV off on average."}, "notes": ["The distances are means over each shared site's 4 nearest atoms.", "The formation energy is relative to hcp Zn, diamond Ge, diamond Si and N₂ molecules."], "values": {"band_gap_eV": 3.9, "band_gap_with_spin_orbit_eV": 3.9, "gap_type": "direct", "valence_top_at": "Γ", "conduction_bottom_at": "Γ", "bowing_at_this_x_eV": 0.32, "end_members_gaps_in_this_structure_eV": {"ZnSiN2": 4.85, "ZnGeN2": 3.25}, "mixing_energy_meV_per_atom": 6.3, "interaction_parameter_eV_per_shared_site": 0.108, "formation_energy_eV_per_atom": -0.566, "density_g_per_cm3": 5.67, "volume_Å3_per_atom": 10.93, "volume_above_vegards_law_percent": 0.0, "mean_nearest_neighbour_distances_Å": {"Si–N": 1.76, "Ge–N": 1.85}}, "structure": {"cell": {"a": 5.366, "b": 6.359, "c": 5.126}, "sites": [["Zn", "4a", 0.0837, 0.1246, 0], [{"Si": 0.375, "Ge": 0.625}, "4a", 0.0751, 0.6254, 0.0009], ["N", "4a", 0.0621, 0.6059, 0.3547], ["N", "4a", 0.1015, 0.1446, 0.3975]], "relaxed_in": "r²SCAN", "starting_structure": "one between the relaxed ZnSiN2 and ZnGeN2, both begun in the structure of ZnSiN2, which is a calculated one from the Materials Project"}, "ground_state": {"method": "r²SCAN", "program": "dft", "energy_above_hull_meV_per_atom": 6}, "notes_on_the_results": {"notes": ["The bowing is of the gap at Γ, which is 5.17 eV in ZnSiN2 and 3.25 in ZnGeN2.", "The structure is the supercell's average, in ZnSiN2's symmetry, and the atoms lie up to 0.10 Å from its sites. A learned potential took the relaxation's first steps, and DFT finished it."]}, "run_times": {"this_property": ["r²SCAN single point, 2 runs (16 atoms): 12 s (72 k-points, spin-polarised) and 28 s (240 k-points) on 4 vCPUs.", "r²SCAN relaxation (16 atoms, 72 k-points, 4 steps): 12 s on 4 vCPUs (Intel Xeon 6975P-C).", "r²SCAN single point with band energies (16 atoms, 72 k-points, bands at 93 k-points): 5 s on 16 vCPUs (AMD EPYC).", "r²SCAN single point with band energies, 3 runs (16 atoms, 72 k-points): from 6 s (bands at 17 k-points) to 11 s (bands at 10 k-points) on 4 vCPUs (AMD EPYC), summing to 24 s.", "The learned potential PET-MAD, first guess at the structure, which DFT may not use (16 atoms): 15 s on 4 vCPUs (AMD EPYC).", "r²SCAN single point, 4 runs (16 atoms): from 23 s (54 k-points, spin-polarised) to 49 s (64 k-points) on 4 vCPUs (Intel Xeon), summing to 2.0 min.", "r²SCAN relaxation (16 atoms, 54 k-points, 4 steps): 16 s on 4 vCPUs (Intel Xeon).", "r²SCAN relaxation (128 atoms, 2×2×2 k-mesh, 4 steps): 50 s on 16 vCPUs (Intel Xeon).", "r²SCAN single point with band energies, 2 runs: 12 s (16 atoms, 54 k-points, bands at 93 k-points) and 56 s (128 atoms, 1 k-point, bands at 4 k-points) on 16 vCPUs.", "r²SCAN single point with band energies, 3 runs (16 atoms, bands at 4 k-points): from 8 s (8 k-points) to 19 s (54 k-points) on 4 vCPUs (Intel Xeon), summing to 38 s.", "The learned potential PET-MAD, relaxations of the shaken end members, with the choice of their supercell (128 atoms): 50 s on 4 vCPUs (AMD EPYC).", "HSE06 single point with band energies, 4 runs (16 atoms, bands at 4 k-points): from 18 s (8 k-points) to 27 s (36 k-points) on 16 vCPUs, summing to 88 s.", "icet and the learned potential PET-MAD, search for a special quasirandom structure, and its relaxation to start DFT from (128 atoms): 37 s on 4 vCPUs (AMD EPYC).", "r²SCAN+SOC single point with band energies, 2 runs (16 atoms, 8 k-points, bands at 4 k-points): 16 to 61 s each on 4 vCPUs (Intel Xeon).", "HSE06 single point with unfolded bands (128 atoms, 1 k-point, bands at 3 k-points): 30 min on 16 vCPUs (Intel Xeon).", "Together these used 9.5 vCPU-hours.", "Its runs, timed or not, include those on its pure end members."]}}